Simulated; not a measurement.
{"formula": "Zr6Cu7Zn16", "space_group": "Fm-3m", "property": "vacancy", "of": {"defect": "Zr vacancy", "charge": 0}, "method": {"name": "r²SCAN supercell, relaxed in a fixed cell", "program": "dft", "known_error": "In 25 pure metals the vacancy's energy was 0.3 eV from the measured one on average and up to 1.1 eV off; no alloy or metallic compound was checked, and of magnetic compounds only two oxides, whose O vacancies were 0.3 and 0.9 eV too high."}, "notes": ["It is in a supercell of 58 atoms that repeats every 8.5 Å.", "In the compound the chemical potential of Zr is at most its element's, and wherever it is lower, the vacancy costs less by as much."], "values": {"formation_energy_with_its_atom_put_in_its_element_eV": 2.69, "the_same_with_no_atom_moved_eV": 2.84, "element_as": "ω-Zr (space group P6/mmm, lower in r²SCAN than its usual form)", "change_of_net_moment_muB": 0.0}, "structure": {"cell": {"a": 11.995}, "sites": [["Zr", "24e", 0.3033, 0, 0], ["Cu", "4a", 0, 0, 0], ["Cu", "24d", 0, 0.25, 0.25], ["Zn", "32f", 0.12, 0.12, 0.12], ["Zn", "32f", 0.3319, 0.3319, 0.3319]], "relaxed_in": "r²SCAN", "starting_structure": "a calculated one from the Materials Project"}, "ground_state": {"method": "r²SCAN", "program": "dft", "energy_above_hull_meV_per_atom": 0, "magnetic_order": "none"}, "notes_on_the_results": {"notes": ["Relaxing moves the nearest atoms: 8 Zn by 0.08 Å inwards on average; 4 Cu by 0.03 Å outwards on average; 4 Zr by 0.06 Å outwards on average.", "A learned potential (PET-OMat) gave DFT its first guess. It also pushed the atoms around this vacancy to look for other minima, and the lowest that it reached in that way led DFT to a higher form. Also relaxed: the same site from a pushed guess, 0.06 eV higher (its largest move is Zn's 2.72 Å and its shortest new contact is Zn–Zn at 2.78 Å)."]}, "run_times": {"this_property": ["The learned potential PET-OMat, relaxations of a supercell with a vacancy (57 atoms, 1 defect position): 33 s on 16 vCPUs (AMD EPYC).", "r²SCAN relaxation in a fixed cell, 3 runs (25 k-points, 4 steps): from 51 s (58 atoms) to 2.2 min (57 atoms) on 16 vCPUs (Intel Xeon), summing to 4.7 min.", "r²SCAN single point, 9 runs: from 61 s (57 atoms, 25 k-points) to 6.4 min (57 atoms, 25 k-points, spin-polarised) on 16 vCPUs (Intel Xeon), summing to 37 min.", "r²SCAN single point (29 atoms, 50 k-points): 26 s on 4 vCPUs (Intel Xeon).", "Together these used 11 vCPU-hours.", "Its runs, timed or not, include those on the perfect crystal, but not any shared ones behind its element's energy."]}}